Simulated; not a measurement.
{"formula": "Ru2MoSi", "space_group": "P4/mmm", "property": "relaxed structure and formation energy", "method": {"name": "r²SCAN", "program": "dft", "known_error": "On alloys and other crystals with few anions or none in our tests, it missed measured formation enthalpies by 0.05 eV per atom and volumes by 1.5% on average. Its competing phases and elements may have used one too. Put on one zero, their energies agreed within 0.13 meV per atom in nine of ten, but about one magnetic run in fifty ended in another state."}, "notes": ["A learned potential took the relaxation's first steps, and DFT finished it. No distortion of lower symmetry was looked for, except any that an order of spins or orbitals brings, so the crystal may be unstable against one.", "The hull is built from a list of measured and predicted phases of these elements, in the same method. Most of those were relaxed by a learned potential and then loosely by DFT, which in a few left the potential's cell as it was.", "In our tests the cohesive energies of 22 transition metals missed by 0.4 eV per atom on average, and a compound carries its elements' errors in proportion.", "The states at the Fermi level are averaged over about 0.1 eV.", "The formation energy is relative to hcp Ru, bcc Mo and diamond Si.", "Our list of phases has no other structure of this formula, so none was compared."], "values": {"formation_energy_eV_per_atom": -0.376, "energy_above_hull_meV_per_atom": 0, "cohesive_energy_eV_per_atom": 6.1, "band_gap_eV": 0.0, "states_at_fermi_level_per_eV_per_atom": 0.52, "unenhanced_sommerfeld_coefficient_mJ_per_K2_per_mol_of_atoms": 1.21, "density_g_per_cm3": 10.09, "volume_Å3_per_atom": 13.42, "magnetic_order": "none", "dimensions_of_bonding": 3, "is_polar": false, "nearest_neighbours_Å": {"Ru–Si": 2.48, "Ru–Mo": 2.74}, "neighbours": {"Ru": "4 Si at 2.48 Å, 4 Mo at 2.74 Å and 5 Ru (4 at 2.86 and 1 at 2.87 Å)", "Mo": "8 Ru at 2.74 Å and 4 Mo at 2.86 Å", "Si": "8 Ru at 2.48 Å and 4 Si at 2.86 Å"}, "shortest_distances_of_other_pairs_Å": {"Mo–Si": 3.28}, "lowest_mixture_of_other_formulas": [{"formula": "MoRu3Si2", "space_group": "P4/mmm", "share_of_atoms": 0.75, "formation_energy_eV_per_atom": -0.476, "structure_is_from": "Alexandria"}, {"formula": "MoRu3", "space_group": "P6_3/mmc", "share_of_atoms": 0.167, "formation_energy_eV_per_atom": -0.05, "structure_is_from": "the Materials Project"}, {"formula": "Mo", "share_of_atoms": 0.083}], "energy_above_that_mixture_meV_per_atom": -11}, "structure": {"cell": {"a": 2.859, "c": 6.566}, "sites": [["Ru", "2g", 0, 0, 0.2818], ["Mo", "1c", 0.5, 0.5, 0], ["Si", "1d", 0.5, 0.5, 0.5]], "relaxed_in": "r²SCAN", "before_relaxation": {"source": "a calculated one from the Alexandria database", "space_group": "P4/mmm", "cell": {"a": 2.885, "c": 6.593}, "sites": [["Ru", "2g", 0, 0, 0.281], ["Mo", "1c", 0.5, 0.5, 0], ["Si", "1d", 0.5, 0.5, 0.5]]}}, "notes_on_the_results": {"notes": ["The relaxed crystal is itself among the listed phases, one from Alexandria.", "No lower state came from starting with parallel or opposed spins."]}, "run_times": {"relaxation_and_ground_state": ["The learned potential PET-MAD, first guess at the structure, which DFT may not use (4 atoms): 11 s on 4 vCPUs (AMD EPYC).", "r²SCAN single point, 9 runs: from 6 s (4 atoms, 576 k-points, light settings) to 21 s (8 atoms, 288 k-points, spin-polarised, light settings) on 4 vCPUs (AMD EPYC), summing to 1.8 min.", "r²SCAN relaxation (4 atoms, 648 k-points, 4 steps): 9 s on 4 vCPUs (AMD EPYC).", "r²SCAN relaxation (4 atoms, 3,920 k-points, 6 steps): 15 s on 16 vCPUs (AMD EPYC).", "r²SCAN single point with band energies (4 atoms, 784 k-points, bands at 337 k-points): 13 s on 4 vCPUs (AMD EPYC).", "Together these used 13 vCPU-minutes."]}}